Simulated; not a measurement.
{"formula": "BiSbTe3", "space_group": "P2/m", "property": "electronic permittivity and Born charges", "method": {"name": "HSE06 perturbation theory, with the ions held, on the structure from r²SCAN+rVV10", "program": "dft", "known_error": "In our tests of HSE06 on 19 crystals without moments, the electronic permittivity was typically 2% from the measured one, and at worst 35% too low."}, "notes": ["The structure's stability wasn't tested in HSE06.", "The remaining notes are on the crystal's structure and ground state.", "The ground state's two gaps alone don't show whether spin–orbit coupling has inverted the bands.", "Without spin–orbit coupling, the gap in r²SCAN+rVV10 of a compound of Pb, Bi or Po can be far wider than the real one, as it is in PbTe and Bi₂Te₃.", "With spin–orbit coupling a gap in r²SCAN+rVV10 is usually too narrow, unless the bands are inverted, so it needn't be nearer the real one than the gap without."], "caution": "Some of these results are doubtful; see the notes after them.", "structure": {"cell": {"a": 7.521, "b": 4.338, "c": 10.715, "beta": 103.49}, "sites": [["Bi", "2m", 0.3964, 0, 0.1946], ["Sb", "2n", 0.1015, 0.5, 0.8087], ["Te", "1a", 0, 0, 0], ["Te", "1e", 0.5, 0.5, 0], ["Te", "2m", 0.207, 0, 0.6467], ["Te", "2n", 0.2762, 0.5, 0.3593]], "relaxed_in": "r²SCAN+rVV10", "starting_structure": "an ordered model of a disordered alloy, made by putting other elements into a structure from the Materials Project or the Crystallography Open Database and relaxing it with the learned potential PET-OMat"}, "values": {"electronic_permittivity": null, "refractive_index": null, "principal_refractive_indices": null, "birefringence": null, "reflectance_below_the_gap": null, "electronic_polarisability_Å3_per_formula_unit": null, "electronic_permittivity_tensor": null, "born_charges_e": null}, "ground_state": {"method": "r²SCAN+rVV10", "program": "dft", "energy_above_hull_meV_per_atom": 0, "magnetic_order": "none"}, "notes_on_the_results": {"notes": ["The numbers that follow are only as calculated, and are too unsure to count as results. The response to a field didn't converge with the k-points of our usual mesh, and no finer one was run.", "Electronic permittivity ε∞, with the ions held: 28.06 along b, and from 15.46 to 26.89 in the plane of a and c, with a mean of 23.47. Well below the gap and above the vibrations, the mean gives a refractive index of 4.845, and the birefringence is 1.365. Light that passes straight through the layers has indices of 5.182 and 5.297, which differ by 0.115.", "Born charges in e, as means over directions: Bi +6.49 (principal values +2.83, +7.85 and +8.78), Sb +6.86 (principal values +3.26, +8.09 and +9.22), Te1 −5.93 (principal values −7.13, −6.49 and −4.16), Te2 −5.82 (principal values −6.92, −6.43 and −4.11), Te3 −3.79 (principal values −5.66, −4.93 and −0.80), Te4 −3.68 (principal values −5.22, −4.64 and −1.17).", "Where the gap without exact exchange is narrow or closed, as it is here, HSE06's electronic permittivity can be far off.", "Spin–orbit coupling more than halves the gap in r²SCAN+rVV10, so these values, which leave it out, may be far off."]}, "run_times": {"this_property": ["HSE06 single point (10 atoms, 30 k-points): 26 s on 16 vCPUs (AMD EPYC).", "HSE06 DFPT permittivity and Born charges with their ground state (10 atoms, 30 k-points): 14 min on 32 vCPUs (AMD EPYC).", "Together these used 7.5 vCPU-hours."]}}